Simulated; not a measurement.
{"formula": "Eu2PI", "space_group": "R-3m", "property": "magnetic moments under pressure", "method": {"name": "r²SCAN+rVV10, from cells of slightly less and more volume with the shape and atoms relaxed, at 0 K", "program": "dft", "known_error": "In our tests of r²SCAN on three strongly magnetic metals, the net moment's fall with pressure was within 12% of the measured one in two of them, but three times too small in YFe₂, and in 29 crystals whose d ln m/d ln V was 1 or more, another meta-GGA found no magnetic order in half, and typically differed by a factor of two in the rest."}, "notes": ["The values leave out spin–orbit coupling.", "The remaining notes are on the crystal's structure and ground state.", "r²SCAN can make the volume of a compound of divalent Eu 5% too small."], "caution": "The crystal's structure or ground state is in some doubt; see the notes after the results.", "values": {"log_moment_slope_with_log_volume": 0.0, "hydrostatic_bulk_modulus_GPa": 35.4}, "structure": {"cell": {"a": 4.354, "c": 22.654}, "sites": [["Eu", "6c", 0, 0, 0.2666], ["P", "3a", 0, 0, 0], ["I", "3b", 0, 0, 0.5]], "relaxed_in": "r²SCAN+rVV10", "starting_structure": "a measured one from the Crystallography Open Database"}, "ground_state": {"method": "r²SCAN+rVV10", "program": "dft", "energy_above_hull_meV_per_atom": 0, "magnetic_order": "ferromagnetic", "kind_of_order_is_decided_in_this_method": false}, "notes_on_the_results": {"notes": ["With 2% less and more volume (steps of 0.02 in ln V), and the shape and atoms relaxed, in the same magnetic order, the pressure changes by +0.74 and −0.68 GPa, which is a bulk modulus of 35.4 GPa. Each 1% of volume changes a by 0.30% and c by 0.40%.", "The integral of the spin density's size, which is 3.58 μB per atom, changes by 0.00% when squeezed and by 0.00% when stretched, so d ln m/d ln V is 0.00. The net moment doesn't change.", "The remaining notes are on the crystal's structure and ground state.", "Its volume ends 6% smaller than in the measured structure from which it began, which is beyond the usual error.", "The magnetic order is undecided, since the lowest states are too close to rank with confidence.", "r²SCAN puts europium's filled 4f states too high, which often closes a gap, and then makes its magnetic order unreliable. In that functional the crystal's electrons nearly fill whole bands, so the real one may well be a semiconductor.", "Spin–orbit coupling takes the ground state's density of states at the Fermi level from 0.41 to 0.97 per eV per atom. So large a change may come from a sharp peak, and is then unreliable.", "r²SCAN+rVV10 can choose the wrong magnetic order in a metal."]}, "run_times": {"this_property": ["r²SCAN+rVV10 relaxation in a fixed cell, 5 runs (4 atoms, 2,025 k-points, spin-polarised): from 19 s (1 step) to 36 s (3 steps) on 16 vCPUs (AMD EPYC), summing to 2.1 min."]}}